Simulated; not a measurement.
{"material": "amorphous SiO₂/largely crystalline HfO₂ with an oxide layer of 75% Gd and 25% Mg", "family": "dipole layers between amorphous silica and largely crystalline hafnia", "design": {"dopant": "Gd", "codopant": "Mg", "share": 25}, "added_cations_1e14_per_cm2": {"Gd": 5.44, "Mg": 1.81}, "method": "Learned potentials made this structure. NEP89 quenched the two films, and PET-MAD relaxed them, and then, with every mass set to 25 u, melted the middle of the stack at 5000 K, held it at 3200 K for 4.5 ps, cooled it to 1400 K in 9 ps and then to 100 K, and relaxed it. r²SCAN in VASP at 420 eV (PAW, Γ point, dipole correction) then relaxed it for up to 12 steps, towards 0.12 eV/Å. Atoms tagged 0 stayed where the potentials put them, and those tagged 2 moved as one body. A threshold shift is the vacuum step of a blank, which is the same stack with a layer of HfO₂, less this stack's. The learned potential is poor for open 4f shells, so it melted Y in place of Gd, and only the DFT relaxation tells the two apart. There Gd is trivalent, with its 4f electrons held in the core, so their levels are left out of the gap. Our DFT code has no PAW file of Eu, Gd or Yb with 4f in the core, so VASP calculated these cells. The undoped ones are our DFT code's.", "check_against_measurements": "This method missed its check: for six elements, differences between mean shifts were 0.32 V off, where 0.25 was allowed and predicting no change gives 0.44. That supports a large change's direction, and not its size. The other quantities are unchecked. Measured with Gd alone, in other stacks: about −0.35 V from a cap of unknown dose, though +0.11 V without the gate's silicon overlayer (Caraveo-Frescas et al., Applied Physics Letters, 2012).", "limits": "There is no silicon channel, gate metal or fixed charge, and the layer was put at the interface by hand. The potentials have no explicit long-range electrostatics. PET-MAD's energies favour large dipoles more than r²SCAN's do, so it probably exaggerates differences between layers. The slab's free faces can set its gap. The melt's height is fixed by an assumed volume for each oxide, which the added thickness mostly repeats.", "note": "This is one small glass. Its step scatters from glass to glass by 0.6 to 1.2 V, depending on the layer, so only the mean of many is a prediction. A state's shares are of its weight inside VASP's PAW spheres, and another division would give other shares.", "zero_of_the_shifts": "The blank only adds HfO₂ to HfO₂, which should shift nothing, yet its vacuum step lies 0.26 ± 0.05 V from that of the stack with no layer, for an unknown cause. So the zero of these shifts is unsure by about that much, and those from the blank were mostly more negative than the measured ones.", "threshold_shift_of_all_cells_V": {"mean": -0.456, "standard_error": 0.075, "cells": 126, "mean_from_the_stack_with_no_layer": -0.186}, "r2SCAN": {"vacuum_step_hafnia_less_silica_eV": -1.856, "slab_gap_eV": 4.204, "highest_filled_state_shares": {"O": 0.98, "Si": 0.01, "Hf": 0.0, "Gd": 0.01, "Mg": 0.0}, "lowest_empty_state_shares": {"O": 0.15, "Si": 0.0, "Hf": 0.85, "Gd": 0.0, "Mg": 0.0}, "threshold_shift_V": 0.441, "largest_force_left_eV_per_angstrom": 0.203, "dopants": {"Gd": {"effective_coordination_number": 5.06, "oxygen_bond_angstrom": 2.299, "share_of_its_oxygens_on_Si": 0.5, "share_of_its_oxygens_on_Hf": 0.5}, "Mg": {"effective_coordination_number": 4.38, "oxygen_bond_angstrom": 2.045, "share_of_its_oxygens_on_Si": 0.5, "share_of_its_oxygens_on_Hf": 0.5}}, "Si_O_Si_bridges": 42, "oxygens_on_one_Si": 12, "O_O_bonds": 0}, "structure_from_the_learned_potentials": {"cell_angstrom": [10.5, 10.5, 29.0], "elements": "O O O O O Si Si O Si Si Si O Si Si O O O Si O Si Si O O Si Si Si O O O O O Si O O O O O O O O Si O O O Si O O O O O O O O Si O O O Si Si O Si Si Si O Si O Si O O O O O Hf O O O Hf O Hf O O O O O O O Hf O O O Hf Hf O O O O Hf O O O O O O Hf Hf O Hf O Hf O O Hf O O Hf Hf O O Hf O Hf O Hf O Hf O Hf O O Hf O Hf O O Hf O O O O O O O Hf Hf O O O O Gd O Mg O O Mg Gd O O Gd O Gd Gd Gd O", "tags": "1010110000001111001011010011000100110011101000010101110010110100101101102112222212121122122122212121111111122221112221122112111222121212212112111111111111111111111", "positions_angstrom": [[9.827, 7.625, 10.117], [6.463, 9.793, 5.278], [10.079, 6.455, 12.448], [7.145, 3.904, 5.659], [4.563, 5.263, 11.972], [9.308, 0.929, 9.042], [5.062, 9.721, 6.116], [4.737, 3.018, 6.202], [2.286, 0.317, 6.195], [1.471, 7.931, 7.464], [6.609, 5.971, 8.551], [3.157, 4.156, 7.932], [9.484, 4.098, 15.445], [9.162, 6.541, 11.076], [1.424, 8.338, 9.054], [1.971, 5.102, 12.701], [5.326, 6.929, 8.176], [5.747, 4.28, 6.393], [1.089, 6.863, 14.511], [3.699, 2.698, 7.392], [0.371, 8.877, 10.172], [5.174, 3.104, 10.772], [3.79, 0.089, 5.559], [3.061, 5.862, 11.686], [8.681, 3.822, 6.226], [6.807, 9.943, 8.545], [10.045, 10.223, 9.797], [5.074, 6.176, 16.362], [4.597, 8.189, 6.006], [6.177, 4.528, 7.944], [0.676, 4.201, 8.57], [4.032, 2.107, 10.171], [8.748, 3.639, 7.846], [8.982, 10.395, 5.339], [2.992, 7.403, 12.006], [6.508, 5.507, 10.142], [1.889, 9.407, 6.907], [8.011, 6.479, 7.83], [9.604, 2.368, 9.836], [7.674, 0.754, 9.006], [2.194, 4.215, 9.241], [4.516, 2.015, 8.61], [9.167, 1.203, 13.383], [9.978, 0.842, 7.555], [9.97, 1.032, 5.939], [5.452, 10.163, 7.655], [8.366, 7.775, 5.516], [2.558, 2.892, 10.128], [2.732, 6.909, 7.212], [1.006, 9.18, 11.633], [0.962, 0.732, 5.331], [4.074, 0.71, 17.852], [3.893, 0.744, 10.982], [0.667, 5.698, 13.441], [9.45, 2.54, 5.58], [2.49, 1.681, 7.069], [5.535, 8.697, 12.232], [7.912, 9.303, 5.857], [6.857, 8.674, 11.36], [6.559, 8.916, 9.766], [9.066, 6.73, 6.57], [5.845, 4.486, 11.288], [4.341, 6.862, 6.867], [4.889, 5.607, 5.962], [8.008, 0.061, 13.216], [9.337, 5.275, 5.889], [9.683, 3.871, 9.165], [7.74, 10.028, 11.725], [0.046, 7.358, 6.901], [2.518, 5.5, 10.17], [9.25, 5.024, 10.323], [7.828, 9.237, 7.49], [9.624, 9.43, 22.182], [1.584, 5.993, 19.736], [10.116, 9.317, 15.995], [0.237, 0.681, 21.903], [6.956, 7.68, 23.273], [5.804, 2.43, 23.712], [4.365, 2.429, 22.193], [2.996, 9.422, 23.655], [9.323, 7.663, 17.933], [0.552, 5.931, 23.718], [9.514, 5.537, 16.212], [5.805, 5.934, 23.712], [10.076, 4.126, 18.401], [1.823, 2.54, 19.185], [6.956, 4.181, 23.278], [2.995, 5.925, 23.666], [7.148, 2.704, 19.293], [0.238, 4.179, 21.906], [9.622, 2.431, 22.185], [2.621, 7.832, 19.619], [2.959, 0.679, 21.707], [5.485, 4.179, 21.897], [2.996, 2.421, 23.671], [1.502, 0.48, 17.373], [9.623, 5.931, 22.181], [4.206, 2.264, 20.063], [0.553, 2.428, 23.722], [9.487, 2.33, 20.136], [7.26, 5.554, 18.86], [10.273, 4.395, 13.973], [4.065, 9.189, 16.173], [5.466, 2.232, 18.32], [0.321, 5.946, 18.024], [6.364, 7.894, 18.855], [0.117, 9.486, 17.959], [5.486, 7.677, 21.887], [4.367, 5.927, 22.192], [2.962, 7.667, 21.707], [8.243, 2.434, 23.65], [8.159, 7.53, 19.576], [2.267, 9.92, 14.194], [4.554, 4.077, 18.224], [1.704, 7.676, 23.292], [1.703, 4.176, 23.298], [8.212, 4.18, 21.693], [8.546, 9.209, 14.008], [5.361, 6.018, 18.301], [8.212, 0.685, 21.693], [6.953, 0.681, 23.276], [9.452, 6.013, 20.075], [2.787, 0.724, 19.509], [8.244, 9.431, 23.643], [2.824, 4.318, 19.405], [4.04, 9.472, 19.979], [8.185, 0.819, 19.608], [2.96, 4.168, 21.714], [0.554, 9.428, 23.72], [4.369, 9.427, 22.184], [1.46, 9.574, 19.627], [1.705, 0.677, 23.294], [9.111, 9.414, 19.892], [0.24, 7.681, 21.898], [8.535, 4.144, 19.62], [5.805, 9.43, 23.706], [8.244, 5.934, 23.645], [1.414, 7.818, 17.728], [8.214, 7.678, 21.691], [9.336, 0.742, 17.933], [4.17, 5.907, 20.046], [5.483, 0.681, 21.891], [2.975, 0.323, 15.872], [5.34, 9.374, 17.844], [2.092, 5.194, 17.413], [6.392, 0.328, 18.908], [6.452, 2.133, 16.557], [6.895, 3.968, 12.432], [0.395, 8.943, 13.742], [10.084, 2.753, 16.143], [0.305, 2.298, 17.931], [3.968, 7.629, 18.15], [7.784, 7.29, 11.569], [8.64, 3.148, 12.956], [5.781, 2.672, 14.53], [6.98, 9.412, 16.631], [3.915, 1.822, 15.095], [8.321, 8.013, 15.873], [6.808, 0.822, 14.048], [3.075, 7.035, 16.194], [8.381, 1.188, 15.881], [3.502, 9.466, 12.154], [8.065, 3.475, 14.873]]}, "structure_after_r2SCAN": {"cell_angstrom": [10.5, 10.5, 29.0], "elements": "O O O O O Si Si O Si Si Si O Si Si O O O Si O Si Si O O Si Si Si O O O O O Si O O O O O O O O Si O O O Si O O O O O O O O Si O O O Si Si O Si Si Si O Si O Si O O O O O Hf O O O Hf O Hf O O O O O O O Hf O O O Hf Hf O O O O Hf O O O O O O Hf Hf O Hf O Hf O O Hf O O Hf Hf O O Hf O Hf O Hf O Hf O Hf O O Hf O Hf O O Hf O O O O O O O Hf Hf O O O O Gd O Mg O O Mg Gd O O Gd O Gd Gd Gd O", "tags": "1010110000001111001011010011000100110011101000010101110010110100101101102112222212121122122122212121111111122221112221122112111222121212212112111111111111111111111", "positions_angstrom": [[9.88, 7.633, 10.118], [6.463, 9.793, 5.278], [10.187, 6.45, 12.412], [7.145, 3.904, 5.659], [4.6, 5.289, 11.931], [9.308, 0.921, 9.037], [5.062, 9.721, 6.116], [4.737, 3.018, 6.202], [2.286, 0.317, 6.195], [1.471, 7.931, 7.464], [6.609, 5.971, 8.551], [3.157, 4.156, 7.932], [9.554, 3.94, 15.222], [9.231, 6.521, 11.05], [1.463, 8.329, 9.04], [2.02, 4.932, 12.568], [5.326, 6.929, 8.176], [5.747, 4.28, 6.393], [1.218, 6.635, 14.463], [3.699, 2.698, 7.392], [0.415, 8.896, 10.131], [5.173, 3.122, 10.767], [3.79, 0.089, 5.559], [3.079, 5.823, 11.653], [8.681, 3.822, 6.226], [6.807, 9.943, 8.545], [10.065, 10.217, 9.766], [5.408, 6.108, 16.002], [4.597, 8.189, 6.006], [6.177, 4.528, 7.944], [0.676, 4.201, 8.57], [4.033, 2.129, 10.161], [8.748, 3.639, 7.846], [8.982, 10.395, 5.339], [2.935, 7.323, 12.138], [6.534, 5.527, 10.123], [1.889, 9.407, 6.907], [8.011, 6.479, 7.83], [9.601, 2.361, 9.831], [7.671, 0.749, 9.02], [2.197, 4.231, 9.228], [4.516, 2.015, 8.61], [9.25, 1.262, 13.017], [9.978, 0.842, 7.555], [9.97, 1.032, 5.939], [5.452, 10.163, 7.655], [8.366, 7.775, 5.516], [2.561, 2.916, 10.127], [2.732, 6.909, 7.212], [1.138, 9.229, 11.526], [0.962, 0.732, 5.331], [4.276, 0.618, 17.523], [3.933, 0.761, 10.952], [0.75, 5.553, 13.34], [9.45, 2.54, 5.58], [2.49, 1.681, 7.069], [5.595, 8.582, 12.173], [7.912, 9.303, 5.857], [6.897, 8.588, 11.272], [6.545, 8.836, 9.694], [9.066, 6.73, 6.57], [5.868, 4.504, 11.24], [4.341, 6.862, 6.867], [4.889, 5.607, 5.962], [8.141, 0.086, 12.93], [9.337, 5.275, 5.889], [9.69, 3.855, 9.153], [7.814, 9.927, 11.514], [0.046, 7.358, 6.901], [2.556, 5.542, 10.116], [9.288, 5.002, 10.325], [7.828, 9.237, 7.49], [9.859, 9.313, 21.779], [1.81, 5.893, 19.346], [10.292, 9.173, 15.739], [0.472, 0.563, 21.499], [7.19, 7.562, 22.87], [6.039, 2.313, 23.309], [4.6, 2.311, 21.79], [3.231, 9.304, 23.252], [9.557, 7.542, 17.593], [0.787, 5.813, 23.315], [9.616, 5.378, 15.982], [6.04, 5.816, 23.309], [10.406, 4.035, 18.094], [2.079, 2.437, 18.824], [7.191, 4.063, 22.875], [3.23, 5.808, 23.263], [7.441, 2.603, 18.836], [0.472, 4.061, 21.502], [9.856, 2.313, 21.782], [2.858, 7.697, 19.231], [3.194, 0.561, 21.304], [5.719, 4.061, 21.493], [3.231, 2.303, 23.268], [1.71, 0.366, 17.122], [9.858, 5.813, 21.778], [4.44, 2.132, 19.704], [0.787, 2.31, 23.319], [9.725, 2.213, 19.748], [7.496, 5.448, 18.543], [10.316, 4.254, 13.74], [4.336, 9.126, 15.88], [5.685, 2.131, 18.013], [0.567, 5.852, 17.614], [6.629, 7.772, 18.43], [0.323, 9.355, 17.672], [5.721, 7.559, 21.484], [4.602, 5.809, 21.789], [3.197, 7.549, 21.303], [8.478, 2.317, 23.247], [8.392, 7.388, 19.21], [2.418, 9.727, 14.077], [4.786, 3.979, 17.86], [1.939, 7.558, 22.888], [1.938, 4.058, 22.895], [8.447, 4.063, 21.29], [8.713, 9.314, 13.825], [5.611, 5.906, 17.935], [8.447, 0.567, 21.29], [7.188, 0.564, 22.872], [9.691, 5.899, 19.7], [2.986, 0.622, 19.149], [8.478, 9.314, 23.24], [3.035, 4.238, 18.984], [4.291, 9.35, 19.578], [8.4, 0.712, 19.234], [3.195, 4.051, 21.311], [0.788, 9.311, 23.316], [4.604, 9.309, 21.781], [1.706, 9.437, 19.31], [1.94, 0.559, 22.89], [9.348, 9.286, 19.534], [0.475, 7.564, 21.494], [8.809, 4.037, 19.231], [6.039, 9.313, 23.302], [8.479, 5.817, 23.242], [1.66, 7.717, 17.385], [8.449, 7.561, 21.287], [9.559, 0.582, 17.615], [4.393, 5.8, 19.663], [5.717, 0.563, 21.488], [3.176, 0.236, 15.638], [5.539, 9.293, 17.574], [2.352, 5.088, 17.053], [6.575, 0.245, 18.64], [6.531, 1.967, 16.234], [6.956, 3.988, 12.329], [0.558, 8.715, 13.6], [10.187, 2.602, 15.883], [0.496, 2.164, 17.635], [4.219, 7.494, 17.785], [7.837, 7.225, 11.532], [8.724, 3.147, 12.713], [5.869, 2.654, 14.233], [7.202, 9.449, 16.372], [3.975, 1.732, 14.768], [8.392, 7.923, 15.59], [6.891, 0.793, 13.72], [3.366, 6.987, 15.763], [8.471, 1.004, 15.585], [3.574, 9.437, 12.074], [8.132, 3.378, 14.658]]}, "run_times": ["melt and quench of 2 cells with the learned potential PET-MAD, 64 runs (163 atoms): 2,871 to 4,697 s each on 4 vCPUs (AMD EPYC).", "r²SCAN relaxation in VASP, 126 runs (163 atoms): 988 to 4,144 s each on 16 vCPUs (AMD EPYC, Intel Xeon).", "HSE06 single point in VASP, 4 runs (163 atoms): 1,244 to 1,640 s each on 16 vCPUs (AMD EPYC, Intel Xeon)."]}